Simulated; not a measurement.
{"material": "amorphous Ga₀.₉Y₀.₁O₁.₅ on 4H-SiC", "family": "amorphous insulators on GaN and silicon carbide", "design": {"channel": "4H-SiC", "host": "Ga", "guest": "Y", "share": 0.1, "nitrogen": 0}, "what": "one cell of amorphous Ga₀.₉Y₀.₁O₁.₅", "formula": "Ga43Y5O72", "method": "Quenched from the melt with the learned potential PET-MAD, which also gave the vibrations, and relaxed with its cell in r²SCAN (our DFT code). The gap with vibrations is from one snapshot, so its difference from the gap at rest is noisy. A gap is at Γ. It passes over one filled level for every 20 anions, and up to as many empty ones that are spread over fewer than ten atoms. The optical permittivity is from r²SCAN in VASP.", "check_against_measurements": {"summary": "Barriers for holes were compared with 18 photoemission values from three groups, mostly of simple oxides on GaN. A change of insulator within one group's values was 0.63 eV off, against 1.03 eV for predicting no change, but among the metal oxides alone it was hardly better than predicting no change. Barriers for electrons failed the same check (1.6 eV off, no better than no change), and oxynitrides, the interface's own dipole and the other properties are unchecked.", "properties": {"barrier for holes": {"bar": "missed, with an error in a change of 0.63 eV, where 0.5 was allowed and predicting no change gives 1.03", "least_change_taken_as_resolved": "0.65 eV"}}, "failed": {"barrier for electrons": "an error in a change of 1.63 eV, against a bar of 0.50 and 1.60 for predicting no change"}}, "caveats": ["The hybrid's gaps of these glasses can miss those of real films by about 2 eV either way. Silica's is 9.9 eV against a measured 8.9 (Afanas'ev and Stesmans, 2000), and MgO's barriers on GaN are 2.3 eV for holes and 0.1 for electrons, against a measured 1.2 and 2.8 (Supardan and colleagues, 2019)."], "caution": "Some of these results are doubtful; see the notes after them.", "quench_ps": 13.8, "partly_crystallised": false, "density_g_cm3": 5.0, "optical_permittivity_zz": 3.387, "gap_ev": {"r2scan": 2.897, "hse06": 4.015, "dielectric_dependent_pbe0": 5.195, "dielectric_dependent_pbe0_with_vibrations": 4.844}, "cations": {"Ga": {"anions_around": 4.558, "median_bond_angstrom": 1.896}, "Y": {"anions_around": 6.8, "median_bond_angstrom": 2.32}}, "largest_force_left_ev_angstrom": 0.044, "structure_from_learned_potential": {"lattice_angstrom": [[11.498, 0.0, 0.0], [0.0, 11.498, 0.0], [0.0, 0.0, 11.498]], "sites_fractional": [["Ga", 0.8642, 0.7766, 0.9528], ["O", 0.4954, 0.9224, 0.9411], ["Ga", 0.3374, 0.9023, 0.9519], ["O", 0.5301, 0.2624, 0.9372], ["O", 0.6057, 0.0573, 0.8007], ["O", 0.3477, 0.6874, 0.7648], ["O", 0.8146, 0.6517, 0.2903], ["Ga", 0.7237, 0.7171, 0.1602], ["O", 0.6766, 0.4511, 0.2175], ["Ga", 0.3277, 0.5237, 0.3638], ["O", 0.2186, 0.8983, 0.8377], ["Y", 0.957, 0.2464, 0.9814], ["O", 0.9158, 0.8884, 0.3541], ["O", 0.671, 0.6224, 0.6391], ["Ga", 0.3717, 0.7624, 0.516], ["O", 0.8273, 0.837, 0.1084], ["O", 0.4652, 0.6519, 0.5743], ["O", 0.7994, 0.641, 0.0384], ["O", 0.4407, 0.0891, 0.2981], ["O", 0.2355, 0.9668, 0.0631], ["O", 0.7939, 0.9216, 0.5859], ["O", 0.2619, 0.3781, 0.328], ["O", 0.7914, 0.2069, 0.8926], ["O", 0.0938, 0.7412, 0.6524], ["O", 0.9773, 0.0655, 0.9266], ["Ga", 0.7907, 0.4958, 0.3191], ["Ga", 0.1465, 0.3203, 0.2215], ["O", 0.5896, 0.101, 0.0855], ["Ga", 0.5234, 0.6601, 0.7308], ["Ga", 0.9064, 0.7347, 0.3932], ["Ga", 0.1093, 0.3843, 0.6861], ["Y", 0.8427, 0.5491, 0.6831], ["Ga", 0.7103, 0.7823, 0.5965], ["O", 0.1636, 0.0928, 0.7168], ["O", 0.8613, 0.1321, 0.6948], ["O", 0.3016, 0.8758, 0.6072], ["Ga", 0.3813, 0.2591, 0.2852], ["Ga", 0.8928, 0.9408, 0.203], ["O", 0.2775, 0.6176, 0.2494], ["O", 0.66, 0.0026, 0.3635], ["O", 0.5839, 0.8211, 0.6965], ["Ga", 0.5854, 0.3817, 0.3464], ["Ga", 0.3149, 0.5231, 0.7685], ["O", 0.897, 0.3825, 0.3588], ["Ga", 0.2305, 0.7855, 0.7249], ["O", 0.2497, 0.0776, 0.4525], ["O", 0.0388, 0.995, 0.1787], ["O", 0.0373, 0.9851, 0.549], ["Ga", 0.8394, 0.0437, 0.835], ["O", 0.835, 0.6743, 0.8264], ["Ga", 0.5887, 0.5922, 0.4883], ["O", 0.69, 0.4745, 0.4465], ["O", 0.1595, 0.2145, 0.9562], ["O", 0.0068, 0.4909, 0.5781], ["Ga", 0.2793, 0.178, 0.8009], ["Ga", 0.6143, 0.8931, 0.8341], ["Ga", 0.0143, 0.1153, 0.644], ["Ga", 0.4755, 0.6812, 0.0109], ["Ga", 0.9597, 0.8559, 0.6155], ["Ga", 0.7723, 0.2778, 0.745], ["O", 0.6245, 0.8546, 0.2036], ["O", 0.2614, 0.654, 0.463], ["Ga", 0.5694, 0.1453, 0.3928], ["Ga", 0.5705, 0.387, 0.8427], ["Ga", 0.5324, 0.4944, 0.1307], ["O", 0.4896, 0.346, 0.1961], ["O", 0.2128, 0.5273, 0.8928], ["O", 0.6115, 0.2865, 0.7143], ["O", 0.0572, 0.2632, 0.582], ["O", 0.2125, 0.505, 0.6426], ["O", 0.0379, 0.2194, 0.278], ["O", 0.254, 0.3331, 0.7796], ["O", 0.4743, 0.498, 0.7713], ["O", 0.0259, 0.3684, 0.8302], ["O", 0.4019, 0.5391, 0.0477], ["O", 0.354, 0.1008, 0.926], ["O", 0.1058, 0.7313, 0.1672], ["O", 0.8524, 0.2927, 0.1287], ["Y", 0.2218, 0.6017, 0.0697], ["Ga", 0.6638, 0.0095, 0.1863], ["O", 0.6797, 0.2383, 0.3086], ["Ga", 0.5869, 0.856, 0.3576], ["Ga", 0.2705, 0.0359, 0.6032], ["Ga", 0.1181, 0.6121, 0.551], ["O", 0.5728, 0.6547, 0.1404], ["O", 0.8826, 0.1414, 0.4289], ["Y", 0.0668, 0.0441, 0.3676], ["Ga", 0.177, 0.728, 0.3142], ["O", 0.262, 0.2021, 0.1886], ["O", 0.4773, 0.2786, 0.4189], ["O", 0.8095, 0.075, 0.1928], ["O", 0.7645, 0.9091, 0.8913], ["O", 0.4346, 0.8617, 0.4048], ["O", 0.8749, 0.7226, 0.5567], ["O", 0.1281, 0.4112, 0.0885], ["O", 0.0254, 0.8248, 0.9687], ["O", 0.0533, 0.6718, 0.4067], ["Ga", 0.5225, 0.1008, 0.9381], ["Ga", 0.8613, 0.2274, 0.2796], ["O", 0.5838, 0.6845, 0.8882], ["O", 0.3359, 0.7566, 0.0154], ["Ga", 0.1649, 0.3784, 0.9241], ["O", 0.2075, 0.889, 0.3225], ["Ga", 0.2502, 0.1263, 0.0522], ["O", 0.4849, 0.5211, 0.3753], ["Ga", 0.7179, 0.5754, 0.9194], ["Ga", 0.3352, 0.9813, 0.3526], ["Ga", 0.066, 0.9448, 0.8684], ["Ga", 0.1079, 0.8736, 0.1055], ["O", 0.7347, 0.4489, 0.8136], ["O", 0.8301, 0.3621, 0.6246], ["O", 0.6242, 0.1115, 0.5434], ["O", 0.6209, 0.4576, 0.9941], ["O", 0.957, 0.9266, 0.7567], ["Ga", 0.9362, 0.3478, 0.5097], ["Y", 0.6641, 0.2835, 0.0906], ["O", 0.6512, 0.7441, 0.4463], ["Ga", 0.5477, 0.1458, 0.6787], ["Ga", 0.7701, 0.0488, 0.4954], ["O", 0.3866, 0.123, 0.6817]]}, "structure_after_r2scan": {"lattice_angstrom": [[11.559, -0.26, -0.046], [-0.26, 11.298, 0.157], [-0.046, 0.157, 11.692]], "sites_fractional": [["Ga", 0.8629, 0.7815, 0.9513], ["O", 0.4981, 0.9177, 0.9411], ["Ga", 0.3366, 0.9052, 0.9491], ["O", 0.5385, 0.2566, 0.9444], ["O", 0.6128, 0.0555, 0.8037], ["O", 0.3468, 0.6853, 0.7555], ["O", 0.8142, 0.6589, 0.2877], ["Ga", 0.7234, 0.7233, 0.1576], ["O", 0.6742, 0.4611, 0.2162], ["Ga", 0.3261, 0.5214, 0.3631], ["O", 0.2181, 0.8987, 0.835], ["Y", 0.962, 0.2418, 0.9885], ["O", 0.9359, 0.8892, 0.344], ["O", 0.6687, 0.6231, 0.6391], ["Ga", 0.3689, 0.757, 0.5209], ["O", 0.8282, 0.8485, 0.1003], ["O", 0.4635, 0.6448, 0.5723], ["O", 0.7948, 0.6467, 0.0376], ["O", 0.4412, 0.0901, 0.2948], ["O", 0.2413, 0.9569, 0.0652], ["O", 0.8002, 0.9193, 0.5779], ["O", 0.2644, 0.3699, 0.3266], ["O", 0.7975, 0.2097, 0.8882], ["O", 0.0966, 0.7406, 0.6471], ["O", 0.9724, 0.066, 0.9127], ["Ga", 0.7895, 0.4996, 0.3205], ["Ga", 0.1487, 0.3136, 0.2215], ["O", 0.6072, 0.097, 0.0857], ["Ga", 0.5198, 0.6604, 0.7257], ["Ga", 0.9109, 0.7356, 0.3907], ["Ga", 0.0819, 0.3904, 0.6836], ["Y", 0.8411, 0.558, 0.6802], ["Ga", 0.7065, 0.7858, 0.5934], ["O", 0.1714, 0.0982, 0.7125], ["O", 0.852, 0.125, 0.6858], ["O", 0.3046, 0.8761, 0.6053], ["Ga", 0.3797, 0.2514, 0.289], ["Ga", 0.8993, 0.9454, 0.1985], ["O", 0.271, 0.6129, 0.2485], ["O", 0.6472, 0.0059, 0.3656], ["O", 0.5823, 0.8248, 0.6905], ["Ga", 0.5813, 0.3859, 0.3421], ["Ga", 0.3108, 0.5146, 0.7714], ["O", 0.8938, 0.3889, 0.3618], ["Ga", 0.2311, 0.7854, 0.7255], ["O", 0.2598, 0.0756, 0.4499], ["O", 0.0453, 0.001, 0.1633], ["O", 0.0395, 0.9923, 0.5357], ["Ga", 0.8286, 0.053, 0.8338], ["O", 0.8346, 0.6771, 0.8258], ["Ga", 0.5863, 0.589, 0.4892], ["O", 0.6866, 0.475, 0.4447], ["O", 0.16, 0.2019, 0.9611], ["O", 0.9987, 0.4972, 0.5858], ["Ga", 0.2896, 0.1755, 0.8036], ["Ga", 0.6125, 0.8815, 0.8346], ["Ga", 0.0163, 0.1033, 0.6498], ["Ga", 0.4724, 0.6833, 0.0027], ["Ga", 0.9668, 0.855, 0.6054], ["Ga", 0.7603, 0.2965, 0.7574], ["O", 0.6372, 0.854, 0.2126], ["O", 0.2599, 0.6452, 0.4624], ["Ga", 0.5739, 0.1454, 0.3961], ["Ga", 0.5601, 0.3879, 0.849], ["Ga", 0.5285, 0.4976, 0.1275], ["O", 0.486, 0.3463, 0.197], ["O", 0.2082, 0.5287, 0.8926], ["O", 0.6016, 0.2917, 0.7216], ["O", 0.0425, 0.2614, 0.5906], ["O", 0.2074, 0.4941, 0.6479], ["O", 0.0323, 0.2179, 0.2831], ["O", 0.2879, 0.3346, 0.8118], ["O", 0.4722, 0.5018, 0.7769], ["O", 0.0343, 0.3559, 0.8333], ["O", 0.3974, 0.536, 0.0459], ["O", 0.3592, 0.0942, 0.9307], ["O", 0.1042, 0.7258, 0.1615], ["O", 0.8521, 0.2956, 0.1267], ["Y", 0.2186, 0.5967, 0.0672], ["Ga", 0.6696, 0.0167, 0.2027], ["O", 0.6777, 0.2427, 0.3029], ["Ga", 0.5845, 0.8532, 0.3591], ["Ga", 0.2732, 0.0387, 0.6016], ["Ga", 0.1183, 0.6096, 0.5501], ["O", 0.5704, 0.6612, 0.1299], ["O", 0.8641, 0.1709, 0.4476], ["Y", 0.0815, 0.0394, 0.3575], ["Ga", 0.1736, 0.7228, 0.3078], ["O", 0.2558, 0.1903, 0.1942], ["O", 0.4799, 0.2747, 0.4193], ["O", 0.8196, 0.078, 0.2138], ["O", 0.7671, 0.9048, 0.8795], ["O", 0.4318, 0.8528, 0.403], ["O", 0.8777, 0.7222, 0.5503], ["O", 0.129, 0.3986, 0.0854], ["O", 0.0235, 0.8266, 0.9623], ["O", 0.0528, 0.6683, 0.4046], ["Ga", 0.5327, 0.0926, 0.9434], ["Ga", 0.8605, 0.2341, 0.281], ["O", 0.5833, 0.6957, 0.8826], ["O", 0.333, 0.7519, 0.0032], ["Ga", 0.1755, 0.3693, 0.9241], ["O", 0.2073, 0.8871, 0.3191], ["Ga", 0.2531, 0.1196, 0.0559], ["O", 0.4829, 0.5229, 0.3737], ["Ga", 0.7168, 0.5813, 0.9167], ["Ga", 0.3394, 0.9762, 0.3534], ["Ga", 0.0668, 0.9493, 0.8617], ["Ga", 0.1039, 0.8712, 0.0991], ["O", 0.7328, 0.4524, 0.8172], ["O", 0.8238, 0.3654, 0.6306], ["O", 0.6217, 0.1143, 0.5511], ["O", 0.615, 0.4636, 0.9928], ["O", 0.9753, 0.9395, 0.7368], ["Ga", 0.9112, 0.3219, 0.5101], ["Y", 0.6636, 0.2907, 0.0972], ["O", 0.651, 0.7431, 0.4473], ["Ga", 0.5479, 0.1443, 0.6843], ["Ga", 0.7757, 0.0733, 0.5447], ["O", 0.3896, 0.1211, 0.6859]]}, "notes_on_the_results": {"known_limit": "Against 12 measured cases on GaN and SiC, ten of this method's conduction edges were within about 0.8 eV, as often high as low. MgO's was about 3 eV too low, and that of an oxide of Al and Ti 1.5 eV too high. So a change in the barrier for electrons between insulators was no better than predicting none. "}, "run_times": ["r²SCAN and HSE06 on the channel's crystal in our DFT code (8 atoms): 8 s on 16 vCPUs (Intel Xeon).", "melt, quench and vibrations of the glass with PET-MAD, 6 runs (120 atoms): 2,027 to 2,249 s each on 4 vCPUs (AMD EPYC).", "r²SCAN relaxation of the glass in our DFT code, 6 runs (120 atoms): 120 to 262 s each on 16 vCPUs (AMD EPYC).", "levels of the glass in our DFT code, once with HSE06 and twice with dielectric-dependent PBE0, 6 runs (120 atoms): 415 to 576 s each on 16 vCPUs (AMD EPYC, Intel Xeon).", "melt and quench of the insulator on the channel with PET-MAD, 10 runs (290 atoms): 598 to 3,081 s each on 16 vCPUs (AMD EPYC, Intel Xeon).", "r²SCAN relaxation of the stack in our DFT code, 10 runs (386 atoms): 175 to 486 s each on 16 vCPUs (AMD EPYC, Intel Xeon)."]}